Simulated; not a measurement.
{"formula": "HgAsP", "space_group": "P3m1", "property": "Pockels effect", "method": {"name": "r²SCAN perturbation theory for χ⁽²⁾, the Raman tensors and the Born charges, and r²SCAN+rVV10 finite displacements for the vibrations at Γ, in a clamped cell at 0 K and at low optical frequency", "program": "The DFT code, with our own scripts for combining those by Veithen, Gonze and Ghosez's formula", "known_error": "In our tests on three crystals whose gaps in r²SCAN are under 1.5 eV, CdSe's r was 0.9 times the measured one, GaAs's 1.4 times, and CuCl's had the wrong sign."}, "notes": ["r is in Voigt's notation, with x along a and z along c. Symmetry gives the entries that aren't listed, and all change sign in the inverted crystal.", "Each largest value is over all polarisations of the light and directions of the field. The field's sense, which isn't given, is the one that makes r positive, and its parts' signs follow that.", "A field E changes the refractive index n by −n³rE/2.", "The tests that give the known error had no compound of Hg.", "The values leave out spin–orbit coupling.", "The remaining notes are on the crystal's structure and ground state.", "Without spin–orbit coupling, a narrow gap in r²SCAN+rVV10 of a compound of Sb, Te, Hg or Tl can be too wide as well as too narrow."], "values": {"largest_r_pm_per_V": 2.65, "largest_n3r_pm_per_V": 91.9, "largest_n3r_over_the_permittivity_along_the_field_pm_per_V": 8.49, "of_the_largest_r": {"light_polarised": "along c", "field": "along c", "electrons_part_pm_per_V": 2.41, "ions_part_pm_per_V": 0.24, "clamped_permittivity_along_the_field": 10.8, "vibrations_that_give_most": [{"frequency_cm-1": 46, "part_pm_per_V": 0.21, "kinetic_energy": "46% on As, 35% on Hg and 19% on P"}, {"frequency_cm-1": 429, "part_pm_per_V": 0.03, "kinetic_energy": "71% on P and 29% on As"}]}, "r_pm_per_V": {"r33": 2.65, "r13": -0.63, "r22": -0.61, "r51": -0.5}, "electrons_parts_pm_per_V": {"r33": 2.41, "r13": -0.53, "r22": -0.67, "r51": -0.75}, "ions_parts_pm_per_V": {"r33": 0.24, "r13": -0.1, "r22": 0.07, "r51": 0.25}, "refractive_indices_for_light_polarised": {"across c": 3.893, "along c": 3.261}}, "structure": {"cell": {"a": 3.414, "c": 7.417}, "sites": [["Hg", "1a", 0, 0, 0], ["As", "1b", "1/3", "2/3", 0.4239], ["P", "1c", "2/3", "1/3", 0.6001]], "relaxed_in": "r²SCAN+rVV10", "starting_structure": "a calculated one from the Alexandria database"}, "ground_state": {"method": "r²SCAN+rVV10", "program": "dft", "energy_above_hull_meV_per_atom": 66, "magnetic_order": "none"}, "notes_on_the_results": {"notes": ["The electrons' response keeps r²SCAN's own gap, which is about 0.7 eV on its k-mesh, though a mesh can miss the band edges. The cell is clamped, as above its acoustic resonances, so the part that a piezoelectric strain adds is left out.", "The product n³r is largest for about the same light and field as r.", "The ratio of n³r to the clamped permittivity along the field is largest for about the same light and field as r."]}, "run_times": {"this_property": ["r²SCAN DFPT Raman tensors and χ⁽²⁾ with their ground state (3 atoms, 147 k-points, 864-point k-mesh for the density and further k-points of its own for the field's response): 2.3 min on 16 vCPUs (Intel Xeon).", "r²SCAN+rVV10 finite-difference Γ-point phonons with their ground state (3 atoms, 405 k-points): 14 s on 16 vCPUs (AMD EPYC).", "r²SCAN DFPT permittivity and Born charges with their ground state (3 atoms, 405 k-points, 1,944-point k-mesh for the density and further k-points of its own for the field's response): 2.4 min on 4 vCPUs (AMD EPYC).", "Together these used 50 vCPU-minutes."]}}